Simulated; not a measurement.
{"material": "amorphous Al₀.₆Hf₀.₄O₁.₀₃N₀.₄₄ on GaN", "family": "amorphous insulators on GaN and silicon carbide", "design": {"channel": "GaN", "host": "Al", "guest": "Hf", "share": 0.4, "nitrogen": 0.3}, "what": "one periodic stack of amorphous Al₀.₆Hf₀.₄O₁.₀₃N₀.₄₄ and GaN(0001), with two interfaces", "formula": "Al30Ga120Hf20H18N144O58", "method": "Quenched from the melt with the learned potential PET-MAD, and partly relaxed in r²SCAN with the channel's inner planes held. The barriers use this stack's line-up, HSE06 edges for the channel, and dielectric-dependent PBE0 edges for the vibrating glass. The channel is two mirrored halves, whose backs are capped with hydrogen and face each other across a gap.", "check_against_measurements": {"summary": "Barriers for holes were compared with 18 photoemission values from three groups, mostly of simple oxides on GaN. A change of insulator within one group's values was 0.63 eV off, against 1.03 eV for predicting no change, but among the metal oxides alone it was hardly better than predicting no change. Barriers for electrons failed the same check (1.6 eV off, no better than no change), and oxynitrides, the interface's own dipole and the other properties are unchecked.", "properties": {"barrier for holes": {"bar": "missed, with an error in a change of 0.63 eV, where 0.5 was allowed and predicting no change gives 1.03", "least_change_taken_as_resolved": "0.65 eV"}}, "failed": {"barrier for electrons": "an error in a change of 1.63 eV, against a bar of 0.50 and 1.60 for predicting no change"}}, "known_limit": "Against 12 measured cases on GaN and SiC, ten of this method's conduction edges were within about 0.8 eV, as often high as low. MgO's was about 3 eV too low, and that of an oxide of Al and Ti 1.5 eV too high. So a change in the barrier for electrons between insulators was no better than predicting none.", "caveats": ["By our own rule, a cell is partly crystallised if its cations' strongest Bragg peak is over half a perfect crystal's. Glassy ones have 0.15 to 0.4 of it, and some lie between.", "The hybrid's gaps of these glasses can miss those of real films by about 2 eV either way. Silica's is 9.9 eV against a measured 8.9 (Afanas'ev and Stesmans, 2000), and MgO's barriers on GaN are 2.3 eV for holes and 0.1 for electrons, against a measured 1.2 and 2.8 (Supardan and colleagues, 2019)."], "against_photoemission": "This very pair wasn't compared. In the check's Al₂O₃ on GaN, the insulator's conduction edge over the channel's valence edge is 0.13 eV above the median of 3 series of measurements (whose values span 0.8 eV), and the barrier for holes is within 0.1 eV of the median of 2 series of measurements (whose values span 0.8 eV). In the check's Al₀.₆₄Ti₀.₃₆O₁.₆₈ on GaN, the insulator's conduction edge over the channel's valence edge is 1.55 eV above one group's measured value, and the barrier for holes is 0.66 eV above one group's measured value. Nitrogen moves the valence edge, and this design may miss by another amount.", "quench_ps": 13.8, "partly_crystallised": false, "strongest_bragg_peak_of_the_cations": 0.233, "barriers_ev": {"electrons": 1.415, "holes": 0.456}, "r2scan_gap_at_one_k_point_ev": 1.047, "largest_force_left_ev_angstrom": 0.069, "structure_from_learned_potential": {"lattice_angstrom": [[9.567, 5.524, 0.0], [-9.567, 5.524, 0.0], [0.0, 0.0, 46.176]], "sites_fractional": [["Ga", 0.9935, 0.4909, 0.6066], ["Ga", 0.1639, 0.8297, 0.6064], ["Ga", 0.0018, 0.997, 0.6075], ["Ga", 0.1629, 0.3255, 0.6079], ["Ga", 0.3305, 0.6609, 0.604], ["Ga", 0.3286, 0.1639, 0.609], ["Ga", 0.4978, 0.4927, 0.6083], ["Ga", 0.6637, 0.8256, 0.6066], ["Ga", 0.4967, 0.9949, 0.6064], ["Ga", 0.6619, 0.329, 0.6073], ["Ga", 0.8294, 0.6617, 0.609], ["Ga", 0.8292, 0.1608, 0.6069], ["N", 0.1607, 0.6601, 0.5934], ["N", 0.3305, 0.9969, 0.5936], ["N", 0.1646, 0.1625, 0.5929], ["N", 0.3323, 0.4936, 0.5939], ["N", 0.4992, 0.8296, 0.5928], ["N", 0.497, 0.3293, 0.5936], ["N", 0.6628, 0.6596, 0.5942], ["N", 0.8319, 0.9939, 0.5943], ["N", 0.6637, 0.1633, 0.5937], ["N", 0.8286, 0.4962, 0.5938], ["N", 0.9956, 0.8267, 0.5939], ["N", 0.9964, 0.3264, 0.5932], ["Ga", 0.1652, 0.6658, 0.5509], ["Ga", 0.3331, 0.0004, 0.5514], ["Ga", 0.1668, 0.1661, 0.5513], ["Ga", 0.3334, 0.4981, 0.5513], ["Ga", 0.5005, 0.8335, 0.5506], ["Ga", 0.4994, 0.3327, 0.5515], ["Ga", 0.6661, 0.6652, 0.5515], ["Ga", 0.8338, 0.9995, 0.5515], ["Ga", 0.6666, 0.1668, 0.5512], ["Ga", 0.8325, 0.4998, 0.5515], ["Ga", 0.9992, 0.8325, 0.5515], ["Ga", 1.0, 0.3323, 0.5512], ["N", 0.0, 0.5, 0.5375], ["N", 0.1667, 0.8333, 0.5375], ["N", 0.0, 0.0, 0.5375], ["N", 0.1667, 0.3333, 0.5375], ["N", 0.3333, 0.6667, 0.5375], ["N", 0.3333, 0.1667, 0.5375], ["N", 0.5, 0.5, 0.5375], ["N", 0.6667, 0.8333, 0.5375], ["N", 0.5, 0.0, 0.5375], ["N", 0.6667, 0.3333, 0.5375], ["N", 0.8333, 0.6667, 0.5375], ["N", 0.8333, 0.1667, 0.5375], ["Ga", 0.0, 0.5, 0.4951], ["Ga", 0.1667, 0.8333, 0.4951], ["Ga", 0.0, 0.0, 0.4951], ["Ga", 0.1667, 0.3333, 0.4951], ["Ga", 0.3333, 0.6667, 0.4951], ["Ga", 0.3333, 0.1667, 0.4951], ["Ga", 0.5, 0.5, 0.4951], ["Ga", 0.6667, 0.8333, 0.4951], ["Ga", 0.5, 0.0, 0.4951], ["Ga", 0.6667, 0.3333, 0.4951], ["Ga", 0.8333, 0.6667, 0.4951], ["Ga", 0.8333, 0.1667, 0.4951], ["N", 0.1667, 0.6667, 0.4813], ["N", 0.3333, 1.0, 0.4813], ["N", 0.1667, 0.1667, 0.4813], ["N", 0.3333, 0.5, 0.4813], ["N", 0.5, 0.8333, 0.4813], ["N", 0.5, 0.3333, 0.4813], ["N", 0.6667, 0.6667, 0.4813], ["N", 0.8333, 1.0, 0.4813], ["N", 0.6667, 0.1667, 0.4813], ["N", 0.8333, 0.5, 0.4813], ["N", 0.0, 0.8333, 0.4813], ["N", 1.0, 0.3333, 0.4813], ["Ga", 0.1667, 0.6667, 0.4389], ["Ga", 0.3333, 1.0, 0.4389], ["Ga", 0.1667, 0.1667, 0.4389], ["Ga", 0.3333, 0.5, 0.4389], ["Ga", 0.5, 0.8333, 0.4389], ["Ga", 0.5, 0.3333, 0.4389], ["Ga", 0.6667, 0.6667, 0.4389], ["Ga", 0.8333, 1.0, 0.4389], ["Ga", 0.6667, 0.1667, 0.4389], ["Ga", 0.8333, 0.5, 0.4389], ["Ga", 0.0, 0.8333, 0.4389], ["Ga", 1.0, 0.3333, 0.4389], ["N", 0.0, 0.5, 0.425], ["N", 0.1667, 0.8333, 0.425], ["N", 0.0, 0.0, 0.425], ["N", 0.1667, 0.3333, 0.425], ["N", 0.3333, 0.6667, 0.425], ["N", 0.3333, 0.1667, 0.425], ["N", 0.5, 0.5, 0.425], ["N", 0.6667, 0.8333, 0.425], ["N", 0.5, 0.0, 0.425], ["N", 0.6667, 0.3333, 0.425], ["N", 0.8333, 0.6667, 0.425], ["N", 0.8333, 0.1667, 0.425], ["Ga", 0.0, 0.5, 0.3826], ["Ga", 0.1667, 0.8333, 0.3826], ["Ga", 0.0, 0.0, 0.3826], ["Ga", 0.1667, 0.3333, 0.3826], ["Ga", 0.3333, 0.6667, 0.3826], ["Ga", 0.3333, 0.1667, 0.3826], ["Ga", 0.5, 0.5, 0.3826], ["Ga", 0.6667, 0.8333, 0.3826], ["Ga", 0.5, 0.0, 0.3826], ["Ga", 0.6667, 0.3333, 0.3826], ["Ga", 0.8333, 0.6667, 0.3826], ["Ga", 0.8333, 0.1667, 0.3826], ["N", 0.1667, 0.6667, 0.3688], ["N", 0.3333, 1.0, 0.3688], ["N", 0.1667, 0.1667, 0.3688], ["N", 0.3333, 0.5, 0.3688], ["N", 0.5, 0.8333, 0.3688], ["N", 0.5, 0.3333, 0.3688], ["N", 0.6667, 0.6667, 0.3688], ["N", 0.8333, 1.0, 0.3688], ["N", 0.6667, 0.1667, 0.3688], ["N", 0.8333, 0.5, 0.3688], ["N", 0.0, 0.8333, 0.3688], ["N", 1.0, 0.3333, 0.3688], ["H", 0.3333, 1.0, 0.3467], ["H", 0.1667, 0.1667, 0.3467], ["H", 0.3333, 0.5, 0.3467], ["H", 0.5, 0.8333, 0.3467], ["H", 0.6667, 0.6667, 0.3467], ["H", 0.6667, 0.1667, 0.3467], ["H", 0.8333, 0.5, 0.3467], ["H", 0.0, 0.8333, 0.3467], ["H", 1.0, 0.3333, 0.3467], ["Ga", 0.0015, 0.5134, 0.0006], ["Ga", 0.1676, 0.8418, 0.998], ["Ga", 0.0053, 0.0078, 0.0022], ["Ga", 0.1695, 0.345, 0.0001], ["Ga", 0.3419, 0.6793, 0.002], ["Ga", 0.3378, 0.1781, 0.9974], ["Ga", 0.504, 0.5077, 0.9968], ["Ga", 0.6768, 0.8465, 0.0017], ["Ga", 0.5063, 0.008, 0.9985], ["Ga", 0.669, 0.3399, 0.9979], ["Ga", 0.8269, 0.6674, 0.0007], ["Ga", 0.8392, 0.1784, 0.0025], ["N", 0.1738, 0.68, 0.0134], ["N", 0.3371, 0.0071, 0.0112], ["N", 0.1711, 0.1775, 0.0135], ["N", 0.3378, 0.5085, 0.0135], ["N", 0.5091, 0.8462, 0.0144], ["N", 0.5008, 0.341, 0.0132], ["N", 0.6654, 0.6747, 0.0139], ["N", 0.8409, 0.011, 0.0151], ["N", 0.669, 0.1717, 0.0137], ["N", 0.8313, 0.5048, 0.0149], ["N", 0.9998, 0.8363, 0.0135], ["N", 0.0049, 0.3458, 0.0148], ["Ga", 0.1675, 0.6686, 0.056], ["Ga", 0.3339, 0.0011, 0.055], ["Ga", 0.1685, 0.169, 0.056], ["Ga", 0.3347, 0.5006, 0.0559], ["Ga", 0.5017, 0.8359, 0.0566], ["Ga", 0.5003, 0.3345, 0.0552], ["Ga", 0.6658, 0.6665, 0.0561], ["Ga", 0.8345, 0.0014, 0.0571], ["Ga", 0.6664, 0.1677, 0.056], ["Ga", 0.8324, 0.4996, 0.0563], ["Ga", 1.0, 0.8328, 0.0561], ["Ga", 0.0013, 0.3353, 0.0566], ["N", 0.0, 0.5, 0.0701], ["N", 0.1667, 0.8333, 0.0701], ["N", 0.0, 0.0, 0.0701], ["N", 0.1667, 0.3333, 0.0701], ["N", 0.3333, 0.6667, 0.0701], ["N", 0.3333, 0.1667, 0.0701], ["N", 0.5, 0.5, 0.0701], ["N", 0.6667, 0.8333, 0.0701], ["N", 0.5, 0.0, 0.0701], ["N", 0.6667, 0.3333, 0.0701], ["N", 0.8333, 0.6667, 0.0701], ["N", 0.8333, 0.1667, 0.0701], ["Ga", 0.0, 0.5, 0.1125], ["Ga", 0.1667, 0.8333, 0.1125], ["Ga", 0.0, 0.0, 0.1125], ["Ga", 0.1667, 0.3333, 0.1125], ["Ga", 0.3333, 0.6667, 0.1125], ["Ga", 0.3333, 0.1667, 0.1125], ["Ga", 0.5, 0.5, 0.1125], ["Ga", 0.6667, 0.8333, 0.1125], ["Ga", 0.5, 0.0, 0.1125], ["Ga", 0.6667, 0.3333, 0.1125], ["Ga", 0.8333, 0.6667, 0.1125], ["Ga", 0.8333, 0.1667, 0.1125], ["N", 0.1667, 0.6667, 0.1264], ["N", 0.3333, 1.0, 0.1264], ["N", 0.1667, 0.1667, 0.1264], ["N", 0.3333, 0.5, 0.1264], ["N", 0.5, 0.8333, 0.1264], ["N", 0.5, 0.3333, 0.1264], ["N", 0.6667, 0.6667, 0.1264], ["N", 0.8333, 1.0, 0.1264], ["N", 0.6667, 0.1667, 0.1264], ["N", 0.8333, 0.5, 0.1264], ["N", 0.0, 0.8333, 0.1264], ["N", 1.0, 0.3333, 0.1264], ["Ga", 0.1667, 0.6667, 0.1687], ["Ga", 0.3333, 1.0, 0.1687], ["Ga", 0.1667, 0.1667, 0.1687], ["Ga", 0.3333, 0.5, 0.1687], ["Ga", 0.5, 0.8333, 0.1687], ["Ga", 0.5, 0.3333, 0.1687], ["Ga", 0.6667, 0.6667, 0.1687], ["Ga", 0.8333, 1.0, 0.1687], ["Ga", 0.6667, 0.1667, 0.1687], ["Ga", 0.8333, 0.5, 0.1687], ["Ga", 0.0, 0.8333, 0.1687], ["Ga", 1.0, 0.3333, 0.1687], ["N", 0.0, 0.5, 0.1826], ["N", 0.1667, 0.8333, 0.1826], ["N", 0.0, 0.0, 0.1826], ["N", 0.1667, 0.3333, 0.1826], ["N", 0.3333, 0.6667, 0.1826], ["N", 0.3333, 0.1667, 0.1826], ["N", 0.5, 0.5, 0.1826], ["N", 0.6667, 0.8333, 0.1826], ["N", 0.5, 0.0, 0.1826], ["N", 0.6667, 0.3333, 0.1826], ["N", 0.8333, 0.6667, 0.1826], ["N", 0.8333, 0.1667, 0.1826], ["Ga", 0.0, 0.5, 0.225], ["Ga", 0.1667, 0.8333, 0.225], ["Ga", 0.0, 0.0, 0.225], ["Ga", 0.1667, 0.3333, 0.225], ["Ga", 0.3333, 0.6667, 0.225], ["Ga", 0.3333, 0.1667, 0.225], ["Ga", 0.5, 0.5, 0.225], ["Ga", 0.6667, 0.8333, 0.225], ["Ga", 0.5, 0.0, 0.225], ["Ga", 0.6667, 0.3333, 0.225], ["Ga", 0.8333, 0.6667, 0.225], ["Ga", 0.8333, 0.1667, 0.225], ["N", 0.1667, 0.6667, 0.2388], ["N", 0.3333, 1.0, 0.2388], ["N", 0.1667, 0.1667, 0.2388], ["N", 0.3333, 0.5, 0.2388], ["N", 0.5, 0.8333, 0.2388], ["N", 0.5, 0.3333, 0.2388], ["N", 0.6667, 0.6667, 0.2388], ["N", 0.8333, 1.0, 0.2388], ["N", 0.6667, 0.1667, 0.2388], ["N", 0.8333, 0.5, 0.2388], ["N", 0.0, 0.8333, 0.2388], ["N", 1.0, 0.3333, 0.2388], ["H", 0.3333, 1.0, 0.2609], ["H", 0.1667, 0.1667, 0.2609], ["H", 0.3333, 0.5, 0.2609], ["H", 0.5, 0.8333, 0.2609], ["H", 0.6667, 0.6667, 0.2609], ["H", 0.6667, 0.1667, 0.2609], ["H", 0.8333, 0.5, 0.2609], ["H", 0.0, 0.8333, 0.2609], ["H", 1.0, 0.3333, 0.2609], ["N", 0.1347, 0.6713, 0.8518], ["O", 0.8873, 0.1841, 0.7416], ["Al", 0.6588, 0.9794, 0.6606], ["O", 0.6809, 0.1472, 0.9049], ["Al", 0.781, 0.5387, 0.8841], ["Al", 0.9938, 0.3672, 0.9482], ["Hf", 0.176, 0.2166, 0.8874], ["O", 0.7091, 0.8931, 0.9605], ["N", 0.141, 0.4738, 0.6957], ["O", 0.8444, 0.3391, 0.6975], ["Al", 0.8533, 0.3243, 0.7355], ["Al", 0.5928, 0.1594, 0.9382], ["N", 0.3408, 0.173, 0.6494], ["Al", 0.155, 0.0197, 0.9443], ["Hf", 0.4898, 0.159, 0.7384], ["O", 0.9819, 0.098, 0.7988], ["Al", 0.0017, 0.4924, 0.7883], ["Hf", 0.583, 0.7708, 0.8693], ["O", 0.8239, 0.6416, 0.8501], ["Al", 0.5379, 0.3677, 0.9377], ["N", 0.5417, 0.3622, 0.8097], ["Hf", 0.6653, 0.6723, 0.6768], ["Hf", 0.302, 0.5055, 0.6713], ["N", 0.042, 0.8482, 0.8142], ["Hf", 0.0887, 0.5299, 0.8852], ["Hf", 0.2796, 0.518, 0.7795], ["N", 0.8675, 0.4978, 0.8096], ["N", 0.4916, 0.2059, 0.6976], ["O", 0.7955, 0.8794, 0.8621], ["Al", 0.4736, 0.4524, 0.8834], ["Al", 0.4853, 0.135, 0.6621], ["O", 0.0058, 0.017, 0.9614], ["O", 0.7017, 0.3695, 0.8663], ["N", 0.1583, 0.3204, 0.6485], ["O", 0.3121, 0.3241, 0.6925], ["O", 0.3953, 0.7097, 0.9629], ["O", 0.3718, 0.2829, 0.8668], ["Hf", 0.9177, 0.9263, 0.8238], ["Al", 0.6746, 0.6568, 0.9317], ["O", 0.2829, 0.1361, 0.8171], ["O", 0.9956, 0.6515, 0.6931], ["O", 0.8065, 0.135, 0.6474], ["Al", 0.5034, 0.9932, 0.8221], ["N", 0.8234, 0.6581, 0.6505], ["Al", 0.3643, 0.4168, 0.726], ["O", 0.4889, 0.205, 0.9138], ["O", 0.3267, 0.7778, 0.6955], ["O", 0.9703, 0.3497, 0.9107], ["O", 0.6874, 0.5154, 0.7009], ["O", 0.6616, 0.9522, 0.6978], ["N", 0.5192, 0.1264, 0.8483], ["N", 0.9485, 0.5873, 0.9002], ["O", 0.1781, 0.6031, 0.8006], ["O", 0.0159, 0.3387, 0.7901], ["O", 0.4805, 0.3681, 0.7441], ["Hf", 0.9698, 0.6667, 0.9398], ["Hf", 0.7148, 0.553, 0.8112], ["Al", 0.3153, 0.8526, 0.762], ["O", 0.8439, 0.7756, 0.9136], ["Hf", 0.8225, 0.4828, 0.672], ["O", 0.5278, 0.9947, 0.9555], ["Hf", 0.7361, 0.2766, 0.8285], ["O", 0.1636, 0.3879, 0.9594], ["Al", 0.1626, 0.1477, 0.6704], ["N", 0.5538, 0.7422, 0.9128], ["O", 0.464, 0.8246, 0.8402], ["N", 0.9115, 0.0827, 0.9079], ["O", 0.6522, 0.1109, 0.8024], ["N", 0.2955, 0.0914, 0.762], ["O", 0.9501, 0.4454, 0.6457], ["Al", 0.4553, 0.3277, 0.6727], ["O", 0.1367, 0.8552, 0.9562], ["O", 0.842, 0.8283, 0.6962], ["Al", 0.916, 0.9315, 0.8948], ["O", 0.5018, 0.4935, 0.6512], ["O", 0.6967, 0.3244, 0.7459], ["N", 0.4727, 0.6043, 0.7041], ["O", 0.0383, 0.9941, 0.6468], ["O", 0.5222, 0.5838, 0.8569], ["Al", 0.6652, 0.4674, 0.7387], ["Hf", 0.0116, 0.828, 0.6725], ["Hf", 0.3396, 0.5358, 0.9378], ["N", 0.6266, 0.5018, 0.9062], ["Hf", 0.0487, 0.2635, 0.831], ["O", 0.987, 0.4918, 0.7492], ["N", 0.2242, 0.3438, 0.7536], ["O", 0.0533, 0.0993, 0.8527], ["Hf", 0.1416, 0.6328, 0.7195], ["N", 0.4941, 0.9812, 0.6489], ["O", 0.3063, 0.1642, 0.9578], ["Al", 0.2761, 0.7433, 0.8269], ["O", 0.1167, 0.0229, 0.9063], ["N", 0.3094, 0.6862, 0.7491], ["O", 0.4709, 0.9681, 0.7412], ["Hf", 0.3548, 0.2892, 0.7852], ["O", 0.739, 0.7657, 0.8051], ["N", 0.9957, 0.5223, 0.9606], ["Al", 0.5424, 0.844, 0.9443], ["N", 0.3332, 0.8956, 0.8013], ["Al", 0.4351, 0.227, 0.838], ["Al", 0.0308, 0.2037, 0.7652], ["Hf", 0.9854, 0.3006, 0.6724], ["O", 0.1595, 0.8262, 0.7422], ["O", 0.2576, 0.3716, 0.8106], ["O", 0.0125, 0.0297, 0.7458], ["Hf", 0.487, 0.7903, 0.7233], ["O", 0.9935, 0.1357, 0.6901], ["O", 0.3285, 0.3918, 0.9082], ["O", 0.3273, 0.6668, 0.6444], ["O", 0.1471, 0.3671, 0.8672], ["Al", 0.8722, 0.0427, 0.9465], ["N", 0.5073, 0.5114, 0.9555], ["O", 0.8731, 0.1925, 0.9619], ["Hf", 0.8521, 0.9966, 0.7194], ["O", 0.6764, 0.8387, 0.7453], ["N", 0.8699, 0.2411, 0.8514], ["O", 0.143, 0.9999, 0.6976], ["Al", 0.5847, 0.2065, 0.8836], ["O", 0.6384, 0.3175, 0.6487], ["O", 0.2484, 0.6057, 0.9098], ["N", 0.6417, 0.3124, 0.9589], ["O", 0.7251, 0.5995, 0.7648], ["O", 0.4805, 0.5917, 0.7771], ["O", 0.1749, 0.8222, 0.6476], ["Al", 0.2188, 0.9744, 0.8003], ["Al", 0.8539, 0.1962, 0.8918], ["Al", 0.1483, 0.9871, 0.7366], ["O", 0.6547, 0.8212, 0.6479], ["Al", 0.3267, 0.8168, 0.6593], ["O", 0.8011, 0.6532, 0.9606], ["Al", 0.6567, 0.7156, 0.7713], ["Al", 0.993, 0.6829, 0.8353]]}, "structure_after_r2scan": {"lattice_angstrom": [[9.567, 5.524, 0.0], [-9.567, 5.524, 0.0], [0.0, 0.0, 46.176]], "sites_fractional": [["Ga", 0.9933, 0.4884, 0.6069], ["Ga", 0.164, 0.8275, 0.6067], ["Ga", 0.0021, 0.9949, 0.6077], ["Ga", 0.1628, 0.3233, 0.6084], ["Ga", 0.3308, 0.6587, 0.6042], ["Ga", 0.3285, 0.1615, 0.6093], ["Ga", 0.4981, 0.4907, 0.6085], ["Ga", 0.6637, 0.8235, 0.6069], ["Ga", 0.4964, 0.9925, 0.6067], ["Ga", 0.6614, 0.3266, 0.6076], ["Ga", 0.8295, 0.6595, 0.6094], ["Ga", 0.8289, 0.1586, 0.6073], ["N", 0.1609, 0.6578, 0.5935], ["N", 0.3305, 0.9945, 0.5936], ["N", 0.1646, 0.1605, 0.5931], ["N", 0.3324, 0.4917, 0.594], ["N", 0.4994, 0.8277, 0.5928], ["N", 0.497, 0.3276, 0.5936], ["N", 0.6629, 0.658, 0.5943], ["N", 0.8319, 0.992, 0.5944], ["N", 0.6634, 0.1612, 0.5938], ["N", 0.8284, 0.4936, 0.594], ["N", 0.9962, 0.8249, 0.594], ["N", 0.9963, 0.3241, 0.5934], ["Ga", 0.1652, 0.6657, 0.5511], ["Ga", 0.333, 0.0002, 0.5515], ["Ga", 0.1669, 0.1661, 0.5515], ["Ga", 0.3334, 0.4979, 0.5514], ["Ga", 0.5006, 0.8335, 0.5508], ["Ga", 0.4994, 0.3326, 0.5516], ["Ga", 0.6662, 0.6651, 0.5517], ["Ga", 0.8338, 0.9993, 0.5517], ["Ga", 0.6665, 0.1666, 0.5514], ["Ga", 0.8324, 0.4995, 0.5517], ["Ga", 0.9992, 0.8322, 0.5516], ["Ga", 0.9999, 0.3321, 0.5514], ["N", 0.0, 0.5, 0.5375], ["N", 0.1667, 0.8333, 0.5375], ["N", 0.0, 0.0, 0.5375], ["N", 0.1667, 0.3333, 0.5375], ["N", 0.3333, 0.6667, 0.5375], ["N", 0.3333, 0.1667, 0.5375], ["N", 0.5, 0.5, 0.5375], ["N", 0.6667, 0.8333, 0.5375], ["N", 0.5, 0.0, 0.5375], ["N", 0.6667, 0.3333, 0.5375], ["N", 0.8333, 0.6667, 0.5375], ["N", 0.8333, 0.1667, 0.5375], ["Ga", 0.0, 0.5, 0.4951], ["Ga", 0.1667, 0.8333, 0.4951], ["Ga", 0.0, 0.0, 0.4951], ["Ga", 0.1667, 0.3333, 0.4951], ["Ga", 0.3333, 0.6667, 0.4951], ["Ga", 0.3333, 0.1667, 0.4951], ["Ga", 0.5, 0.5, 0.4951], ["Ga", 0.6667, 0.8333, 0.4951], ["Ga", 0.5, 0.0, 0.4951], ["Ga", 0.6667, 0.3333, 0.4951], ["Ga", 0.8333, 0.6667, 0.4951], ["Ga", 0.8333, 0.1667, 0.4951], ["N", 0.1667, 0.6667, 0.4813], ["N", 0.3333, 1.0, 0.4813], ["N", 0.1667, 0.1667, 0.4813], ["N", 0.3333, 0.5, 0.4813], ["N", 0.5, 0.8333, 0.4813], ["N", 0.5, 0.3333, 0.4813], ["N", 0.6667, 0.6667, 0.4813], ["N", 0.8333, 1.0, 0.4813], ["N", 0.6667, 0.1667, 0.4813], ["N", 0.8333, 0.5, 0.4813], ["N", 0.0, 0.8333, 0.4813], ["N", 1.0, 0.3333, 0.4813], ["Ga", 0.1667, 0.6667, 0.4389], ["Ga", 0.3333, 1.0, 0.4389], ["Ga", 0.1667, 0.1667, 0.4389], ["Ga", 0.3333, 0.5, 0.4389], ["Ga", 0.5, 0.8333, 0.4389], ["Ga", 0.5, 0.3333, 0.4389], ["Ga", 0.6667, 0.6667, 0.4389], ["Ga", 0.8333, 1.0, 0.4389], ["Ga", 0.6667, 0.1667, 0.4389], ["Ga", 0.8333, 0.5, 0.4389], ["Ga", 0.0, 0.8333, 0.4389], ["Ga", 1.0, 0.3333, 0.4389], ["N", 0.0, 0.5, 0.425], ["N", 0.1667, 0.8333, 0.425], ["N", 0.0, 0.0, 0.425], ["N", 0.1667, 0.3333, 0.425], ["N", 0.3333, 0.6667, 0.425], ["N", 0.3333, 0.1667, 0.425], ["N", 0.5, 0.5, 0.425], ["N", 0.6667, 0.8333, 0.425], ["N", 0.5, 0.0, 0.425], ["N", 0.6667, 0.3333, 0.425], ["N", 0.8333, 0.6667, 0.425], ["N", 0.8333, 0.1667, 0.425], ["Ga", 0.0, 0.5, 0.3826], ["Ga", 0.1667, 0.8333, 0.3826], ["Ga", 0.0, 0.0, 0.3826], ["Ga", 0.1667, 0.3333, 0.3826], ["Ga", 0.3333, 0.6667, 0.3826], ["Ga", 0.3333, 0.1667, 0.3826], ["Ga", 0.5, 0.5, 0.3826], ["Ga", 0.6667, 0.8333, 0.3826], ["Ga", 0.5, 0.0, 0.3826], ["Ga", 0.6667, 0.3333, 0.3826], ["Ga", 0.8333, 0.6667, 0.3826], ["Ga", 0.8333, 0.1667, 0.3826], ["N", 0.1667, 0.6667, 0.3688], ["N", 0.3333, 1.0, 0.3688], ["N", 0.1667, 0.1667, 0.3688], ["N", 0.3333, 0.5, 0.3688], ["N", 0.5, 0.8333, 0.3688], ["N", 0.5, 0.3333, 0.3688], ["N", 0.6667, 0.6667, 0.3688], ["N", 0.8333, 1.0, 0.3688], ["N", 0.6667, 0.1667, 0.3688], ["N", 0.8333, 0.5, 0.3688], ["N", 0.0, 0.8333, 0.3688], ["N", 1.0, 0.3333, 0.3688], ["H", 0.3333, 1.0, 0.3467], ["H", 0.1667, 0.1667, 0.3467], ["H", 0.3333, 0.5, 0.3467], ["H", 0.5, 0.8333, 0.3467], ["H", 0.6667, 0.6667, 0.3467], ["H", 0.6667, 0.1667, 0.3467], ["H", 0.8333, 0.5, 0.3467], ["H", 0.0, 0.8333, 0.3467], ["H", 1.0, 0.3333, 0.3467], ["Ga", 0.0004, 0.5112, 0.0005], ["Ga", 0.1672, 0.8398, 0.9982], ["Ga", 0.0052, 0.0066, 0.0024], ["Ga", 0.1691, 0.3436, 0.0003], ["Ga", 0.3417, 0.6771, 0.0019], ["Ga", 0.3372, 0.1756, 0.9977], ["Ga", 0.5041, 0.5055, 0.9967], ["Ga", 0.6764, 0.845, 0.0019], ["Ga", 0.506, 0.0064, 0.9987], ["Ga", 0.6686, 0.3377, 0.9982], ["Ga", 0.8267, 0.6659, 0.0007], ["Ga", 0.8392, 0.1768, 0.0026], ["N", 0.1737, 0.6784, 0.0134], ["N", 0.3369, 0.005, 0.0116], ["N", 0.1709, 0.1764, 0.0137], ["N", 0.3378, 0.5069, 0.0135], ["N", 0.5087, 0.8445, 0.0145], ["N", 0.5005, 0.3391, 0.0133], ["N", 0.6655, 0.6735, 0.0139], ["N", 0.8408, 0.0096, 0.0152], ["N", 0.6692, 0.1698, 0.0139], ["N", 0.831, 0.5037, 0.015], ["N", 0.9998, 0.8351, 0.0136], ["N", 0.0046, 0.3441, 0.0149], ["Ga", 0.1674, 0.6685, 0.0559], ["Ga", 0.3339, 0.0009, 0.055], ["Ga", 0.1684, 0.169, 0.056], ["Ga", 0.3347, 0.5004, 0.0558], ["Ga", 0.5014, 0.8356, 0.0565], ["Ga", 0.5, 0.3343, 0.0551], ["Ga", 0.6657, 0.6664, 0.056], ["Ga", 0.8343, 0.0012, 0.0571], ["Ga", 0.6663, 0.1673, 0.056], ["Ga", 0.8322, 0.4996, 0.0563], ["Ga", 0.9998, 0.8326, 0.0561], ["Ga", 0.0013, 0.3352, 0.0566], ["N", 0.0, 0.5, 0.0701], ["N", 0.1667, 0.8333, 0.0701], ["N", 0.0, 0.0, 0.0701], ["N", 0.1667, 0.3333, 0.0701], ["N", 0.3333, 0.6667, 0.0701], ["N", 0.3333, 0.1667, 0.0701], ["N", 0.5, 0.5, 0.0701], ["N", 0.6667, 0.8333, 0.0701], ["N", 0.5, 0.0, 0.0701], ["N", 0.6667, 0.3333, 0.0701], ["N", 0.8333, 0.6667, 0.0701], ["N", 0.8333, 0.1667, 0.0701], ["Ga", 0.0, 0.5, 0.1125], ["Ga", 0.1667, 0.8333, 0.1125], ["Ga", 0.0, 0.0, 0.1125], ["Ga", 0.1667, 0.3333, 0.1125], ["Ga", 0.3333, 0.6667, 0.1125], ["Ga", 0.3333, 0.1667, 0.1125], ["Ga", 0.5, 0.5, 0.1125], ["Ga", 0.6667, 0.8333, 0.1125], ["Ga", 0.5, 0.0, 0.1125], ["Ga", 0.6667, 0.3333, 0.1125], ["Ga", 0.8333, 0.6667, 0.1125], ["Ga", 0.8333, 0.1667, 0.1125], ["N", 0.1667, 0.6667, 0.1264], ["N", 0.3333, 1.0, 0.1264], ["N", 0.1667, 0.1667, 0.1264], ["N", 0.3333, 0.5, 0.1264], ["N", 0.5, 0.8333, 0.1264], ["N", 0.5, 0.3333, 0.1264], ["N", 0.6667, 0.6667, 0.1264], ["N", 0.8333, 1.0, 0.1264], ["N", 0.6667, 0.1667, 0.1264], ["N", 0.8333, 0.5, 0.1264], ["N", 0.0, 0.8333, 0.1264], ["N", 1.0, 0.3333, 0.1264], ["Ga", 0.1667, 0.6667, 0.1687], ["Ga", 0.3333, 1.0, 0.1687], ["Ga", 0.1667, 0.1667, 0.1687], ["Ga", 0.3333, 0.5, 0.1687], ["Ga", 0.5, 0.8333, 0.1687], ["Ga", 0.5, 0.3333, 0.1687], ["Ga", 0.6667, 0.6667, 0.1687], ["Ga", 0.8333, 1.0, 0.1687], ["Ga", 0.6667, 0.1667, 0.1687], ["Ga", 0.8333, 0.5, 0.1687], ["Ga", 0.0, 0.8333, 0.1687], ["Ga", 1.0, 0.3333, 0.1687], ["N", 0.0, 0.5, 0.1826], ["N", 0.1667, 0.8333, 0.1826], ["N", 0.0, 0.0, 0.1826], ["N", 0.1667, 0.3333, 0.1826], ["N", 0.3333, 0.6667, 0.1826], ["N", 0.3333, 0.1667, 0.1826], ["N", 0.5, 0.5, 0.1826], ["N", 0.6667, 0.8333, 0.1826], ["N", 0.5, 0.0, 0.1826], ["N", 0.6667, 0.3333, 0.1826], ["N", 0.8333, 0.6667, 0.1826], ["N", 0.8333, 0.1667, 0.1826], ["Ga", 0.0, 0.5, 0.225], ["Ga", 0.1667, 0.8333, 0.225], ["Ga", 0.0, 0.0, 0.225], ["Ga", 0.1667, 0.3333, 0.225], ["Ga", 0.3333, 0.6667, 0.225], ["Ga", 0.3333, 0.1667, 0.225], ["Ga", 0.5, 0.5, 0.225], ["Ga", 0.6667, 0.8333, 0.225], ["Ga", 0.5, 0.0, 0.225], ["Ga", 0.6667, 0.3333, 0.225], ["Ga", 0.8333, 0.6667, 0.225], ["Ga", 0.8333, 0.1667, 0.225], ["N", 0.1667, 0.6667, 0.2388], ["N", 0.3333, 1.0, 0.2388], ["N", 0.1667, 0.1667, 0.2388], ["N", 0.3333, 0.5, 0.2388], ["N", 0.5, 0.8333, 0.2388], ["N", 0.5, 0.3333, 0.2388], ["N", 0.6667, 0.6667, 0.2388], ["N", 0.8333, 1.0, 0.2388], ["N", 0.6667, 0.1667, 0.2388], ["N", 0.8333, 0.5, 0.2388], ["N", 0.0, 0.8333, 0.2388], ["N", 1.0, 0.3333, 0.2388], ["H", 0.3333, 1.0, 0.2609], ["H", 0.1667, 0.1667, 0.2609], ["H", 0.3333, 0.5, 0.2609], ["H", 0.5, 0.8333, 0.2609], ["H", 0.6667, 0.6667, 0.2609], ["H", 0.6667, 0.1667, 0.2609], ["H", 0.8333, 0.5, 0.2609], ["H", 0.0, 0.8333, 0.2609], ["H", 1.0, 0.3333, 0.2609], ["N", 0.1338, 0.6646, 0.8519], ["O", 0.8872, 0.1786, 0.7416], ["Al", 0.6585, 0.9755, 0.6609], ["O", 0.6789, 0.138, 0.9051], ["Al", 0.7801, 0.5302, 0.8834], ["Al", 0.9934, 0.3641, 0.9478], ["Hf", 0.1771, 0.2097, 0.8869], ["O", 0.7088, 0.8909, 0.961], ["N", 0.1414, 0.468, 0.696], ["O", 0.8459, 0.3359, 0.6978], ["Al", 0.8535, 0.3189, 0.7356], ["Al", 0.5922, 0.1544, 0.9382], ["N", 0.3401, 0.1678, 0.6497], ["Al", 0.1516, 0.013, 0.9444], ["Hf", 0.4886, 0.1535, 0.7382], ["O", 0.9853, 0.0922, 0.7984], ["Al", 0.0029, 0.4855, 0.7884], ["Hf", 0.583, 0.7673, 0.8695], ["O", 0.8215, 0.6329, 0.8497], ["Al", 0.5433, 0.3669, 0.9375], ["N", 0.5442, 0.3579, 0.8099], ["Hf", 0.6645, 0.6677, 0.6769], ["Hf", 0.3028, 0.502, 0.6716], ["N", 0.0422, 0.8428, 0.815], ["Hf", 0.0874, 0.5244, 0.885], ["Hf", 0.2803, 0.5119, 0.7792], ["N", 0.8689, 0.4899, 0.8099], ["N", 0.4911, 0.201, 0.6976], ["O", 0.7965, 0.8717, 0.8625], ["Al", 0.4729, 0.4463, 0.8833], ["Al", 0.4844, 0.1308, 0.6621], ["O", 0.005, 0.0143, 0.9618], ["O", 0.7035, 0.3599, 0.8666], ["N", 0.1588, 0.3149, 0.6491], ["O", 0.3122, 0.3193, 0.6925], ["O", 0.3974, 0.7041, 0.9631], ["O", 0.3737, 0.2766, 0.8668], ["Hf", 0.9175, 0.9204, 0.8236], ["Al", 0.6753, 0.6541, 0.9314], ["O", 0.2856, 0.1313, 0.817], ["O", 0.9948, 0.6471, 0.6932], ["O", 0.8054, 0.1313, 0.6476], ["Al", 0.5015, 0.9853, 0.8219], ["N", 0.8239, 0.654, 0.6507], ["Al", 0.3652, 0.4105, 0.7261], ["O", 0.4912, 0.2023, 0.9139], ["O", 0.3267, 0.7721, 0.6955], ["O", 0.9669, 0.3442, 0.9105], ["O", 0.6861, 0.5089, 0.7006], ["O", 0.6619, 0.9498, 0.698], ["N", 0.5195, 0.1192, 0.8482], ["N", 0.9476, 0.5823, 0.9001], ["O", 0.1792, 0.5962, 0.8004], ["O", 0.0159, 0.3314, 0.7901], ["O", 0.4811, 0.3617, 0.7443], ["Hf", 0.9667, 0.6617, 0.9394], ["Hf", 0.7182, 0.5477, 0.8102], ["Al", 0.3145, 0.8474, 0.762], ["O", 0.8472, 0.7753, 0.9152], ["Hf", 0.8227, 0.4775, 0.6721], ["O", 0.5268, 0.9904, 0.9562], ["Hf", 0.7356, 0.2677, 0.8285], ["O", 0.1639, 0.386, 0.9597], ["Al", 0.1619, 0.1436, 0.6703], ["N", 0.556, 0.7394, 0.9131], ["O", 0.4612, 0.8183, 0.8406], ["N", 0.9129, 0.0784, 0.9082], ["O", 0.6522, 0.1007, 0.8026], ["N", 0.2954, 0.0858, 0.7621], ["O", 0.95, 0.4408, 0.6458], ["Al", 0.4553, 0.3238, 0.6726], ["O", 0.1332, 0.8495, 0.9569], ["O", 0.8408, 0.8214, 0.6965], ["Al", 0.9163, 0.9266, 0.8949], ["O", 0.5019, 0.489, 0.6511], ["O", 0.6969, 0.3181, 0.746], ["N", 0.473, 0.5976, 0.7047], ["O", 0.0378, 0.9894, 0.6468], ["O", 0.5161, 0.5797, 0.8578], ["Al", 0.6647, 0.46, 0.7382], ["Hf", 0.0109, 0.8236, 0.6728], ["Hf", 0.339, 0.5301, 0.9374], ["N", 0.628, 0.499, 0.906], ["Hf", 0.048, 0.2563, 0.8309], ["O", 0.9887, 0.4855, 0.7493], ["N", 0.2249, 0.337, 0.7537], ["O", 0.0539, 0.0928, 0.8525], ["Hf", 0.1409, 0.6278, 0.7196], ["N", 0.4934, 0.9766, 0.6491], ["O", 0.3012, 0.1548, 0.9586], ["Al", 0.2742, 0.7362, 0.8269], ["O", 0.1164, 0.0169, 0.9063], ["N", 0.3101, 0.6817, 0.7492], ["O", 0.4703, 0.9632, 0.7415], ["Hf", 0.3564, 0.2856, 0.7856], ["O", 0.7395, 0.7594, 0.8047], ["N", 0.9941, 0.5187, 0.9606], ["Al", 0.5425, 0.8407, 0.9443], ["N", 0.3314, 0.8889, 0.8013], ["Al", 0.4374, 0.2216, 0.838], ["Al", 0.0315, 0.1977, 0.765], ["Hf", 0.9861, 0.296, 0.6727], ["O", 0.1593, 0.8209, 0.7422], ["O", 0.2598, 0.3675, 0.8108], ["O", 0.0118, 0.023, 0.7456], ["Hf", 0.4872, 0.7864, 0.7236], ["O", 0.9922, 0.1302, 0.6903], ["O", 0.3279, 0.3858, 0.9081], ["O", 0.328, 0.6629, 0.6445], ["O", 0.1435, 0.3582, 0.8674], ["Al", 0.8718, 0.0393, 0.9465], ["N", 0.5079, 0.5069, 0.9556], ["O", 0.8746, 0.1897, 0.9622], ["Hf", 0.8513, 0.9905, 0.7195], ["O", 0.676, 0.8339, 0.7456], ["N", 0.8676, 0.2289, 0.8513], ["O", 0.1423, 0.9951, 0.6977], ["Al", 0.5836, 0.1978, 0.8836], ["O", 0.6378, 0.3134, 0.6488], ["O", 0.2455, 0.5994, 0.9101], ["N", 0.6407, 0.3064, 0.9595], ["O", 0.7262, 0.5933, 0.7639], ["O", 0.4812, 0.5841, 0.7769], ["O", 0.1747, 0.8176, 0.6477], ["Al", 0.218, 0.9688, 0.8002], ["Al", 0.8531, 0.1891, 0.8918], ["Al", 0.1487, 0.9818, 0.7366], ["O", 0.654, 0.8173, 0.6481], ["Al", 0.326, 0.8117, 0.6594], ["O", 0.7994, 0.6471, 0.9609], ["Al", 0.6574, 0.7087, 0.7709], ["Al", 0.9915, 0.6745, 0.8353]]}, "definitions": "The barrier for holes is the channel's valence edge less the insulator's, and that for electrons is the insulator's conduction edge less the channel's. By our own rule, the glass's valence edge passes over one filled level for every 20 anions, which in oxides usually puts it 0.2 to 0.7 eV under the highest, and with nitrogen can put it further. Its conduction edge passes over up to as many empty levels that are spread over fewer than ten atoms.", "run_times": ["r²SCAN and HSE06 on the channel's crystal (4 atoms): 11 s on 16 vCPUs (Intel Xeon).", "melt, quench and vibrations of the glass with PET-MAD, 6 runs (119 atoms): 1,977 to 2,906 s each on 4 vCPUs (AMD EPYC).", "r²SCAN relaxation of the glass in the DFT code, 6 runs (119 atoms): 274 to 944 s each on 16 vCPUs (Intel Xeon).", "levels of the glass in the DFT code, once with HSE06 and twice with dielectric-dependent PBE0, 6 runs (119 atoms): 588 to 888 s each on 16 vCPUs (Intel Xeon).", "melt and quench of the insulator on the channel with PET-MAD, 10 runs (300 atoms): 1,550 to 3,020 s each on 16 vCPUs (AMD EPYC).", "r²SCAN relaxation of the stack in the DFT code, 10 runs (390 atoms): 512 to 1,685 s each on 16 vCPUs (Intel Xeon)."]}